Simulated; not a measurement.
{"material": "amorphous SiO₂/largely crystalline HfO₂ with an oxide layer of 50% Ge and 50% La, at 3.6×10¹⁴ cations/cm²", "family": "thinner and thicker dipole layers between amorphous silica and largely crystalline hafnia", "design": {"dopant": "La", "codopant": "Ge", "share": 50, "cations": 4}, "added_cations_1e14_per_cm2": {"Ge": 1.81, "La": 1.81}, "method": "Learned potentials made this structure. NEP89 quenched the two films, and PET-MAD relaxed them, and then, with every mass set to 25 u, melted the middle of the stack at 5000 K, held it at 3200 K for 4.5 ps, cooled it to 1400 K in 9 ps and then to 100 K, and relaxed it. r²SCAN at 500 eV (PAW, Γ point, dipole correction) then relaxed it for up to 12 steps, towards 0.12 eV/Å. Atoms tagged 0 stayed where the potentials put them, and those tagged 2 moved as one body. The undoped stacks' and crystalline oxides' values were calculated beforehand in the DFT code, with the same PAW files. A threshold shift is the vacuum step of a blank, which is the same stack with a layer of HfO₂, less this stack's. The blank's layer has as many cations as this one. What HSE06 adds to the blank is taken from a blank with eight. No cell was tested for whether bonds still join the silica to the hafnia.", "check_against_measurements": "At this dose the method failed its check. With La, Al and Y, mean shifts from the blank were 0.165 V off, where predicting no shift gives 0.166, though the three came out in the measured order. From the stack with no layer, which wasn't the check's zero, they were 0.05 V off. The measured values were interpolated or scaled from other doses, and the other elements and quantities are unchecked at this one. No measured shift was compared for Ge. Measured with La alone, in other stacks: −55 mV for each 10¹⁴/cm² (Suarez-Segovia et al., IEEE Electron Device Letters), and −0.35 V from a cap of unknown dose (Sato et al., VLSI Symposium 2008).", "limits": "There is no silicon channel, gate metal or fixed charge, and the layer was put at the interface by hand. The potentials have no explicit long-range electrostatics. PET-MAD's energies favour large dipoles more than r²SCAN's do, so it probably exaggerates differences between layers. The slab's free faces can set its gap. The melt's height is fixed by an assumed volume for each oxide, which the added thickness mostly repeats.", "note": "This is one small glass. Its step scatters from glass to glass by 0.6 to 1.2 V, depending on the layer, so only the mean of many is a prediction. A state's shares are as the DFT code divides it among the atoms, and another division would give other shares.", "zero_of_the_shifts": "The blank only adds HfO₂ to HfO₂, which should shift nothing, yet its vacuum step lies 0.21 ± 0.05 V from that of the stack with no layer, for an unknown cause. So the zero of these shifts is unsure by about that much, and those from the blank were mostly more negative than the measured ones.", "threshold_shift_of_all_cells_V": {"mean": -0.225, "standard_error": 0.069, "cells": 127, "mean_from_the_stack_with_no_layer": -0.007}, "r2SCAN": {"vacuum_step_hafnia_less_silica_eV": -1.157, "slab_gap_eV": 4.352, "highest_filled_state_shares": {"O": 0.95, "Si": 0.0, "Hf": 0.04, "La": 0.01, "Ge": 0.0}, "lowest_empty_state_shares": {"O": 0.39, "Si": 0.0, "Hf": 0.6, "La": 0.0, "Ge": 0.0}, "threshold_shift_V": -0.257, "largest_force_left_eV_per_angstrom": 0.162, "dopants": {"Ge": {"effective_coordination_number": 3.89, "oxygen_bond_angstrom": 1.739, "share_of_its_oxygens_on_Si": 0.38, "share_of_its_oxygens_on_Hf": 0.5}, "La": {"effective_coordination_number": 4.57, "oxygen_bond_angstrom": 2.348, "share_of_its_oxygens_on_Si": 0.56, "share_of_its_oxygens_on_Hf": 0.33}}, "Si_O_Si_bridges": 43, "oxygens_on_one_Si": 9, "O_O_bonds": 0}, "structure_from_the_learned_potentials": {"cell_angstrom": [10.5, 10.5, 28.0], "elements": "O O O O O Si Si Si Si O Si Si O O O O O O O O Si Si O O Si Si O O O O Si O O Si Si O O Si O O Si Si Si Si O Si O O O O O O Si Si O O O Si O O O O O Si O O O O O Si O O Hf O Hf Hf Hf Hf O O O O O O O O O O O Hf O O O O O O O O O O O O O O Hf Hf Hf O O O O O Hf Hf Hf O O O O O Hf Hf Hf Hf Hf Hf O Hf O Hf Hf O O O O O Hf Hf O O Hf O O O O O La O Ge Ge O O O La O", "tags": "01101001111001001110010101100011110000111111101110000111000000000011100122111121112121122122212112121221121221212121121212212222112211112122211211111111111", "positions_angstrom": [[1.5, 6.109, 8.662], [0.144, 1.146, 11.737], [1.645, 8.513, 16.967], [9.453, 1.032, 5.335], [6.372, 9.12, 13.351], [4.208, 8.184, 6.34], [9.647, 2.476, 6.13], [0.601, 7.502, 11.7], [2.462, 2.55, 13.784], [3.802, 9.34, 10.637], [6.83, 5.143, 9.246], [3.072, 6.487, 8.528], [7.533, 4.379, 8.031], [9.168, 3.485, 15.169], [8.498, 3.562, 5.716], [2.8, 2.696, 7.654], [2.123, 1.558, 9.918], [8.83, 4.676, 11.889], [4.655, 7.453, 12.404], [9.347, 2.106, 7.693], [7.524, 4.675, 6.445], [10.121, 4.848, 10.944], [7.769, 8.031, 7.774], [3.947, 3.215, 13.869], [6.704, 9.218, 7.804], [0.079, 6.776, 8.98], [9.593, 5.612, 9.582], [3.265, 4.152, 5.57], [8.193, 6.123, 6.06], [9.105, 8.671, 5.534], [1.194, 2.249, 11.074], [6.182, 6.505, 9.24], [9.098, 0.45, 9.835], [6.578, 0.074, 12.61], [9.963, 10.041, 5.846], [0.976, 9.902, 5.327], [5.645, 8.907, 6.618], [2.952, 1.328, 8.519], [5.795, 0.373, 11.22], [6.558, 3.867, 12.947], [5.127, 8.086, 13.852], [3.619, 7.826, 11.223], [9.077, 0.931, 11.366], [7.56, 3.7, 11.735], [0.606, 5.866, 11.719], [2.338, 2.895, 6.097], [8.223, 10.425, 12.352], [2.161, 7.95, 11.966], [3.534, 6.72, 10.068], [3.351, 7.867, 7.693], [0.69, 3.065, 5.965], [9.98, 10.101, 7.468], [4.397, 5.188, 6.208], [4.985, 10.216, 9.96], [5.96, 9.196, 9.228], [4.0, 8.926, 14.571], [5.934, 4.643, 6.005], [2.359, 10.478, 5.942], [3.961, 5.355, 7.776], [3.424, 9.337, 5.52], [2.252, 0.192, 7.574], [2.692, 1.472, 5.347], [4.458, 0.77, 8.782], [8.807, 7.499, 6.667], [10.143, 7.243, 7.53], [4.354, 6.725, 5.593], [0.201, 7.904, 10.151], [6.728, 4.065, 10.4], [8.167, 2.239, 11.512], [9.003, 0.622, 8.25], [7.481, 0.161, 7.82], [10.337, 8.258, 12.867], [4.022, 5.004, 22.244], [5.172, 3.253, 22.669], [8.239, 8.498, 18.508], [5.615, 3.091, 17.371], [0.476, 6.798, 17.469], [0.251, 10.326, 17.127], [10.422, 3.263, 22.673], [9.332, 10.252, 18.652], [5.761, 7.028, 14.901], [1.439, 3.174, 14.864], [2.73, 3.261, 22.62], [9.461, 3.398, 18.465], [5.493, 5.004, 20.855], [1.651, 3.216, 19.022], [9.728, 5.33, 16.787], [5.492, 8.506, 20.853], [10.419, 10.262, 22.668], [5.587, 10.242, 17.489], [7.977, 10.26, 22.618], [8.019, 8.51, 20.661], [5.493, 1.508, 20.85], [4.52, 8.258, 17.496], [2.728, 10.258, 22.616], [6.797, 10.072, 19.06], [1.598, 5.03, 17.064], [2.772, 1.513, 20.661], [1.581, 1.432, 16.962], [2.77, 8.512, 20.656], [9.62, 1.504, 16.864], [5.17, 10.257, 22.666], [5.167, 6.755, 22.668], [10.436, 9.997, 15.177], [5.796, 6.805, 16.905], [1.358, 10.263, 21.143], [2.893, 1.525, 18.48], [8.021, 5.009, 20.663], [10.418, 6.759, 22.669], [6.981, 8.715, 16.832], [7.976, 6.763, 22.619], [6.892, 6.803, 18.861], [6.611, 3.257, 21.143], [8.417, 1.632, 18.499], [1.361, 3.263, 21.145], [1.558, 10.252, 18.968], [4.088, 10.325, 18.857], [8.022, 1.512, 20.662], [4.421, 1.428, 16.976], [7.98, 3.26, 22.62], [2.895, 4.803, 18.551], [4.02, 8.506, 22.241], [9.27, 8.51, 22.246], [8.383, 5.068, 18.582], [6.607, 6.756, 21.144], [9.274, 5.009, 22.247], [2.726, 6.762, 22.612], [4.026, 1.506, 22.244], [1.941, 6.781, 18.979], [0.278, 3.216, 16.478], [6.609, 10.258, 21.143], [0.242, 8.512, 20.856], [4.592, 5.287, 17.459], [4.116, 3.17, 18.754], [7.27, 5.238, 16.799], [8.572, 6.398, 14.457], [9.274, 1.512, 22.248], [2.884, 8.686, 18.577], [0.244, 1.515, 20.857], [2.771, 5.006, 20.659], [1.356, 6.76, 21.14], [9.57, 6.746, 18.948], [6.081, 3.45, 15.505], [0.242, 5.011, 20.854], [6.175, 1.19, 13.7], [2.023, 2.932, 12.243], [1.852, 9.468, 14.055], [9.59, 8.27, 16.932], [5.618, 2.841, 13.992], [8.504, 5.037, 15.457], [6.935, 3.39, 18.951], [0.278, 3.454, 10.46], [6.874, 1.402, 17.262], [8.664, 8.624, 14.585], [2.57, 0.964, 13.831]]}, "structure_after_r2SCAN": {"cell_angstrom": [10.5, 10.5, 28.0], "elements": "O O O O O Si Si Si Si O Si Si O O O O O O O O Si Si O O Si Si O O O O Si O O Si Si O O Si O O Si Si Si Si O Si O O O O O O Si Si O O O Si O O O O O Si O O O O O Si O O Hf O Hf Hf Hf Hf O O O O O O O O O O O Hf O O O O O O O O O O O O O O Hf Hf Hf O O O O O Hf Hf Hf O O O O O Hf Hf Hf Hf Hf Hf O Hf O Hf Hf O O O O O Hf Hf O O Hf O O O O O La O Ge Ge O O O La O", "tags": "01101001111001001110010101100011110000111111101110000111000000000011100122111121112121122122212112121221121221212121121212212222112211112122211211111111111", "positions_angstrom": [[1.5, 6.109, 8.662], [0.108, 1.312, 11.69], [2.0, 8.482, 16.957], [9.453, 1.032, 5.335], [6.448, 9.222, 13.386], [4.208, 8.184, 6.34], [9.647, 2.476, 6.13], [0.736, 7.516, 11.645], [2.664, 2.776, 13.494], [3.828, 9.336, 10.621], [6.828, 5.257, 9.179], [3.072, 6.487, 8.528], [7.533, 4.379, 8.031], [9.522, 3.475, 15.108], [8.498, 3.562, 5.716], [2.8, 2.696, 7.654], [2.133, 1.556, 9.919], [9.076, 4.612, 11.941], [4.867, 7.466, 12.288], [9.347, 2.106, 7.693], [7.524, 4.675, 6.445], [10.229, 4.884, 10.865], [7.769, 8.031, 7.774], [4.108, 3.525, 13.248], [6.704, 9.218, 7.804], [0.109, 6.834, 8.978], [9.576, 5.73, 9.614], [3.265, 4.152, 5.57], [8.193, 6.123, 6.06], [9.105, 8.671, 5.534], [1.17, 2.359, 10.96], [6.066, 6.528, 8.921], [9.129, 0.41, 9.826], [6.591, 0.166, 12.627], [9.963, 10.041, 5.846], [0.976, 9.902, 5.327], [5.645, 8.907, 6.618], [2.952, 1.328, 8.519], [5.806, 0.396, 11.223], [6.898, 3.895, 13.079], [5.224, 8.116, 13.767], [3.734, 7.804, 11.191], [9.052, 1.044, 11.298], [7.709, 3.81, 11.725], [0.743, 5.888, 11.617], [2.338, 2.895, 6.097], [8.242, 10.611, 12.372], [2.296, 7.904, 11.97], [3.576, 6.696, 10.054], [3.351, 7.867, 7.693], [0.69, 3.065, 5.965], [9.98, 10.101, 7.468], [4.397, 5.188, 6.208], [5.008, 10.232, 9.963], [5.986, 9.207, 9.242], [3.984, 8.892, 14.358], [5.934, 4.643, 6.005], [2.359, 10.478, 5.942], [3.961, 5.355, 7.776], [3.424, 9.337, 5.52], [2.252, 0.192, 7.574], [2.692, 1.472, 5.347], [4.458, 0.77, 8.782], [8.807, 7.499, 6.667], [10.143, 7.243, 7.53], [4.354, 6.725, 5.593], [0.329, 7.975, 10.115], [6.828, 4.466, 10.545], [8.109, 2.342, 11.215], [9.003, 0.622, 8.25], [7.481, 0.161, 7.82], [10.451, 8.307, 12.775], [4.491, 4.975, 22.169], [5.641, 3.224, 22.594], [8.66, 8.474, 18.427], [6.037, 3.015, 17.27], [0.837, 6.783, 17.407], [0.672, 10.292, 17.053], [10.891, 3.233, 22.598], [9.773, 10.225, 18.568], [5.88, 7.092, 14.829], [1.815, 3.252, 14.774], [3.199, 3.231, 22.545], [9.882, 3.39, 18.333], [5.962, 4.975, 20.78], [2.086, 3.148, 18.969], [9.984, 5.41, 16.697], [5.961, 8.476, 20.778], [10.888, 10.232, 22.593], [5.98, 10.199, 17.457], [8.446, 10.231, 22.543], [8.488, 8.48, 20.586], [5.962, 1.478, 20.775], [4.928, 8.316, 17.37], [3.196, 10.228, 22.54], [7.264, 10.087, 18.977], [1.869, 4.964, 17.039], [3.24, 1.483, 20.586], [1.984, 1.419, 16.867], [3.239, 8.482, 20.581], [10.019, 1.468, 16.782], [5.638, 10.227, 22.59], [5.636, 6.725, 22.593], [10.779, 9.976, 15.1], [6.156, 6.797, 16.796], [1.827, 10.233, 21.068], [3.314, 1.49, 18.396], [8.49, 4.979, 20.588], [10.887, 6.729, 22.594], [7.38, 8.692, 16.74], [8.444, 6.734, 22.544], [7.326, 6.771, 18.727], [7.08, 3.227, 21.068], [8.83, 1.604, 18.409], [1.83, 3.234, 21.07], [2.002, 10.239, 18.884], [4.514, 10.286, 18.842], [8.491, 1.482, 20.587], [4.833, 1.325, 16.924], [8.448, 3.231, 22.545], [3.251, 4.798, 18.482], [4.489, 8.476, 22.166], [9.739, 8.48, 22.171], [8.747, 5.032, 18.486], [7.076, 6.727, 21.069], [9.742, 4.979, 22.172], [3.195, 6.732, 22.536], [4.494, 1.477, 22.169], [2.333, 6.753, 18.912], [0.656, 3.186, 16.405], [7.078, 10.228, 21.068], [0.711, 8.482, 20.781], [4.852, 5.524, 17.507], [4.534, 3.181, 18.576], [7.51, 4.998, 16.705], [8.67, 6.421, 14.459], [9.743, 1.482, 22.172], [3.3, 8.648, 18.498], [0.712, 1.486, 20.782], [3.24, 4.977, 20.584], [1.825, 6.731, 21.065], [9.977, 6.724, 18.896], [5.722, 3.558, 15.439], [0.71, 4.981, 20.779], [6.155, 1.312, 13.665], [1.893, 3.185, 12.107], [2.019, 9.76, 13.679], [9.956, 8.247, 16.841], [5.631, 2.988, 13.848], [8.81, 5.009, 15.381], [7.377, 3.344, 18.894], [0.308, 3.521, 10.207], [7.305, 1.4, 17.122], [8.899, 8.66, 14.568], [2.939, 1.208, 13.426]]}, "run_times": ["melt and quench of 2 cells with the learned potential PET-MAD, 64 runs (155 atoms): 2,180 to 5,433 s each on 4 vCPUs (AMD EPYC, Intel Xeon).", "r²SCAN relaxation, 128 runs (155 atoms): 104 to 811 s each on 16 vCPUs (AMD EPYC, Intel Xeon).", "HSE06 single point, 4 runs (155 atoms): 494 to 588 s each on 16 vCPUs (AMD EPYC)."]}